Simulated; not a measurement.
{"series": "Ions by the loss of H from GeH2L (L neutral), in the gas", "what_changes": "the ligand L", "about": "These values are gathered from the members' own records, and the series may have further members that aren't given here. A pair of members is compared in the methods that have both. The methods disagree on it if two put it in opposite orders, each by more than any stated margin, and it's otherwise too close to tell if one is within that margin. Signs are counted likewise. A percentage is null where the mean size is within the margin. Agreement between methods doesn't show that they're right.", "quantities": [{"quantity": "the threshold at 0 K of dissociative attachment, with the electron on what is lost, in eV"}, {"quantity": "the threshold at 0 K of dissociative ionisation, in eV", "methods_and_checks": ["A threshold is the least energy that an electron has to bring for the parts at rest, with no barrier or resonance calculated, and a negative one means that the step gives out energy. Single points in PySCF, in a triple-zeta basis with diffuse functions (quadruple zeta for CCSD(T)), on ωB97X-D3(BJ) structures, with a shared spin–orbit shift and, unless the value is vertical, zero-point energy. A member may never have been made. Each ion has the lowest form that any start reached. Other isomers weren't searched for, and may lie lower. The check that follows covers only the members that are marked as within it. On 16 measured thresholds of dissociative ionisation (of halomethanes, three hydrides and three carbonyls), ωB97M-V is off by a mean of 0.25 eV (2.1%), which passes the limit of 3% that was set beforehand, as do its trends."], "members": [{"member": "e⁻ + GeH2(C2H4) → GeH(C2H4)⁺ + H + 2 e⁻ (L = C2H4, ethylene)", "ωB97M-V": 9.67, "PBE0-D3(BJ)": 9.72, "r²SCAN-D4": 9.91, "B2GP-PLYP-D3(BJ)": 9.67, "CCSD(T)": 9.84}, {"member": "e⁻ + GeH2(CO) → GeH(CO)⁺ + H + 2 e⁻ (L = CO, carbonyl)", "ωB97M-V": 10.32, "PBE0-D3(BJ)": 10.5, "r²SCAN-D4": 10.75, "B2GP-PLYP-D3(BJ)": 10.32, "CCSD(T)": 10.43}, {"member": "e⁻ + GeH2(PH3) → GeH(PH3)⁺ + H + 2 e⁻ (L = PH3, phosphine)", "ωB97M-V": 9.6, "PBE0-D3(BJ)": 9.63, "r²SCAN-D4": 9.81, "B2GP-PLYP-D3(BJ)": 9.54, "CCSD(T)": 9.7}, {"member": "e⁻ + GeH2(PMe3) → GeH(PMe3)⁺ + H + 2 e⁻ (L = PMe3, trimethylphosphine)", "ωB97M-V": 9.01, "PBE0-D3(BJ)": 8.98, "r²SCAN-D4": 9.16, "B2GP-PLYP-D3(BJ)": 8.95, "CCSD(T)": 9.12}, {"member": "e⁻ + GeH2(AsH3) → GeH(AsH3)⁺ + H + 2 e⁻ (L = AsH3, arsine)", "ωB97M-V": 9.59, "PBE0-D3(BJ)": 9.61, "r²SCAN-D4": 9.78, "B2GP-PLYP-D3(BJ)": 9.54, "CCSD(T)": 9.69}, {"member": "e⁻ + GeH2(NH3) → GeH(NH3)⁺ + H + 2 e⁻ (L = NH3, ammine)", "ωB97M-V": 9.25, "PBE0-D3(BJ)": 9.26, "r²SCAN-D4": 9.42, "B2GP-PLYP-D3(BJ)": 9.21, "CCSD(T)": 9.35}, {"member": "e⁻ + GeH2(NHMe2) → GeH(NHMe2)⁺ + H + 2 e⁻ (L = NHMe2, dimethylamine)", "ωB97M-V": 9.03, "PBE0-D3(BJ)": 9.02, "r²SCAN-D4": 9.18, "B2GP-PLYP-D3(BJ)": 8.95, "CCSD(T)": 9.11}, {"member": "e⁻ + GeH2(NMe3) → GeH(NMe3)⁺ + H + 2 e⁻ (L = NMe3, trimethylamine)", "ωB97M-V": 8.94, "PBE0-D3(BJ)": 8.91, "r²SCAN-D4": 9.07, "B2GP-PLYP-D3(BJ)": 8.85, "CCSD(T)": 9.01}, {"member": "e⁻ + GeH2(py) → GeH(py)⁺ + H + 2 e⁻ (L = py, pyridine)", "ωB97M-V": 8.67, "PBE0-D3(BJ)": 8.65, "r²SCAN-D4": 8.81, "B2GP-PLYP-D3(BJ)": 8.59, "CCSD(T)": 8.76}, {"member": "e⁻ + GeH2(NCMe) → GeH(NCMe)⁺ + H + 2 e⁻ (L = NCMe, acetonitrile)", "ωB97M-V": 8.94, "PBE0-D3(BJ)": 8.96, "r²SCAN-D4": 9.11, "B2GP-PLYP-D3(BJ)": 8.92, "CCSD(T)": 9.08}, {"member": "e⁻ + GeH2(OH2) → GeH(OH2)⁺ + H + 2 e⁻ (L = OH2, aqua)", "ωB97M-V": 9.35, "PBE0-D3(BJ)": 9.38, "r²SCAN-D4": 9.53, "B2GP-PLYP-D3(BJ)": 9.31, "CCSD(T)": 9.46}, {"member": "e⁻ + GeH2(thf) → GeH(thf)⁺ + H + 2 e⁻ (L = thf, tetrahydrofuran)", "ωB97M-V": 8.77, "PBE0-D3(BJ)": 8.75, "r²SCAN-D4": 8.87, "B2GP-PLYP-D3(BJ)": 8.67, "CCSD(T)": 8.85}, {"member": "e⁻ + GeH2(SMe2) → GeH(SMe2)⁺ + H + 2 e⁻ (L = SMe2, dimethyl sulfide)", "ωB97M-V": 9.15, "PBE0-D3(BJ)": 9.11, "r²SCAN-D4": 9.26, "B2GP-PLYP-D3(BJ)": 9.07, "CCSD(T)": 9.25}], "agreement": {"margin": 0.05, "all methods": {"on_each_member's_sign": {"agree": 13, "disagree": 0}, "on_each_pair's_order": {"agree": 73, "disagree": 0, "too_close_to_tell": 5}}, "PBE0-D3(BJ) against ωB97M-V": {"on_each_member's_sign": {"agree": 13, "disagree": 0}, "on_each_pair's_order": {"agree": 74, "disagree": 0, "too_close_to_tell": 4}, "mean_difference": 0.0146, "mean_absolute_difference_as_percent_of_the_mean_size": 0.4, "mean_absolute_difference_in_changes_between_members_as_percent_of_their_mean_size": 11.2}, "r²SCAN-D4 against ωB97M-V": {"on_each_member's_sign": {"agree": 13, "disagree": 0}, "on_each_pair's_order": {"agree": 74, "disagree": 0, "too_close_to_tell": 4}, "mean_difference": 0.182, "mean_absolute_difference_as_percent_of_the_mean_size": 2.0, "mean_absolute_difference_in_changes_between_members_as_percent_of_their_mean_size": 16.0}, "B2GP-PLYP-D3(BJ) against ωB97M-V": {"on_each_member's_sign": {"agree": 13, "disagree": 0}, "on_each_pair's_order": {"agree": 73, "disagree": 0, "too_close_to_tell": 5}, "mean_difference": -0.0538, "mean_absolute_difference_as_percent_of_the_mean_size": 0.6, "mean_absolute_difference_in_changes_between_members_as_percent_of_their_mean_size": 7.5}, "CCSD(T) against ωB97M-V": {"on_each_member's_sign": {"agree": 13, "disagree": 0}, "on_each_pair's_order": {"agree": 73, "disagree": 0, "too_close_to_tell": 5}, "mean_difference": 0.105, "mean_absolute_difference_as_percent_of_the_mean_size": 1.1, "mean_absolute_difference_in_changes_between_members_as_percent_of_their_mean_size": 5.5}}}, {"quantity": "the threshold at 0 K of dissociative attachment, with the electron on what remains, in eV"}]}